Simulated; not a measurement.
{"formula": "K2MgF4", "space_group": "I4/mmm", "property": "dielectric response", "method": {"name": "r²SCAN perturbation theory, at 0 K", "program": "dft", "known_error": "In our tests against measurements, in r²SCAN, electronic permittivities of main-group and closed-shell compounds were typically 4% too high (65 crystals), and static ones under 20 were 4% off (85, mostly measured at room temperature)."}, "notes": ["The indices and the reflectance, at normal incidence, hold well below the gap and above the vibrations, and the polarisability is by Clausius and Mossotti's relation. A single permittivity is a mean over directions, and the single index and the reflectance follow from the mean electronic permittivity. The principal indices are listed lowest first, and the birefringence is their spread.", "Tensors have x along a and y in the plane of a and b, and a Born tensor is that of the atom at its site's listed position, with a row for each direction of the field. An element's sites are numbered in the structure's order.", "The listed frequencies are harmonic, at Γ and transverse, with each degenerate set given once. Stability away from Γ wasn't calculated.", "The remaining notes are on the crystal's structure and ground state.", "The gap of a halide in r²SCAN is typically 25 to 35% too narrow, by our tests."], "structure": {"cell": {"a": 3.959, "c": 13.126}, "sites": [["K", "4e", 0, 0, 0.3524], ["Mg", "2a", 0, 0, 0], ["F", "4c", 0, 0.5, 0], ["F", "4e", 0, 0, 0.1522]], "relaxed_in": "r²SCAN", "starting_structure": "a calculated one from the Materials Project"}, "values": {"static_permittivity": 5.93, "electronic_permittivity": 1.96, "ionic_permittivity": 3.96, "refractive_index": 1.4, "principal_refractive_indices": [1.4, 1.402, 1.402], "birefringence": 0.003, "reflectance_below_the_gap": 0.028, "electronic_polarisability_Å3_per_formula_unit": 5.97, "static_permittivity_tensor": [[6.41, 0, 0], [0, 6.41, 0], [0, 0, 4.97]], "electronic_permittivity_tensor": [[1.97, 0, 0], [0, 1.97, 0], [0, 0, 1.96]], "born_charges_e": [{"site": "K", "mean": 1.16, "tensor": [[1.14, 0, 0], [0, 1.14, 0], [0, 0, 1.18]]}, {"site": "Mg", "mean": 1.96, "tensor": [[1.99, 0, 0], [0, 1.99, 0], [0, 0, 1.9]]}, {"site": "F1", "mean": -1.05, "tensor": [[-0.97, 0, 0], [0, -1.26, 0], [0, 0, -0.93]]}, {"site": "F2", "mean": -1.08, "tensor": [[-1.02, 0, 0], [0, -1.02, 0], [0, 0, -1.2]]}], "infrared_active_frequencies_cm-1": [148, 180, 182, 289, 339, 416, 495], "permittivity_that_each_adds": [2.14, 0.71, 0.02, 0.57, 0.0, 0.29, 0.23], "other_optical_frequencies_cm-1": [117, 183, 188, 208, 350], "highest_polar_longitudinal_frequency_cm-1": 552}, "measured": ["Measured: refractive index 1.381 (in the basal plane).", "Measured: refractive index 1.377 (tetragonal, at 589 nm, along c)."], "ground_state": {"method": "r²SCAN", "program": "dft", "energy_above_hull_meV_per_atom": 0, "magnetic_order": "none"}, "notes_on_the_results": {"notes": ["Of the 3.96 that the ions add to the mean permittivity, 2.14 comes from the vibration at 148 cm⁻¹ (kinetic energy 55% K and 38% F), 0.71 from that at 180 cm⁻¹ (55% K and 38% F) and 0.57 from that at 289 cm⁻¹ (57% F and 43% Mg). The polar vibrations' mean frequency, weighted by what each adds and taken over inverse squares, is 175 cm⁻¹.", "The lowest optical vibration's kinetic energy is 96% K, and the highest one's 67% F and 33% Mg.", "The structure's symmetry forbids piezoelectricity."]}, "run_times": {"this_property": ["r²SCAN DFPT Γ-point phonons, permittivity and Born charges with their ground state (7 atoms, 100 k-points, further k-points of its own for the field's response): 20 s on 4 vCPUs (AMD EPYC)."]}}